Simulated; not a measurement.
{"formula": "C12H12CuN10O6", "space_group": "P-1", "property": "magnetic ground state among collinear orders", "method": {"name": "r²SCAN+rVV10", "program": "dft", "known_error": "On insulators without a U in our tests, it told rightly whether a magnet has a net moment or is an antiferromagnet in 124 of 135, missed measured ordered moments by 0.4 μB on average, and gave an order to 9 of 22 that really have none. Its competing phases and elements may have used any of our builds. Put on one zero, their energies agreed within 0.13 meV per atom in nine of ten, but about one magnetic run in fifty ended in another state."}, "notes": ["The moments are spins alone, and a site's is that within a sphere whose radius is about 0.4 of its atom's shortest bond.", "A label such as O2 counts that element's sites, in the structure's order.", "Without a U, the gap in r²SCAN+rVV10 of a compound with moments on an open d shell can be several times too narrow."], "caution": "Some of these results are doubtful; see the notes after them.", "values": {"magnetic_order": "ferromagnetic", "kind_of_order_is_decided_in_this_method": false, "net_moment_μB_per_formula_unit": 1.0, "magnetisation_T": 0.029, "site_moments_μB": {"Cu": 0.64, "O2": 0.06, "N1": 0.05}, "list_of_orders": [{"order": "spins opposed in none of the Cu–Cu pairs at 7.11 Å, none at 7.86 Å and all at 7.89 Å", "energy_meV_per_magnetic_atom": -0.1}, {"order": "spins opposed in all of the Cu–Cu pairs at 7.11 Å, none at 7.86 Å and all at 7.89 Å", "energy_meV_per_magnetic_atom": -0.1}, {"order": "spins opposed in none of the Cu–Cu pairs at 7.11 Å, all at 7.86 Å and all at 7.89 Å", "energy_meV_per_magnetic_atom": -0.1}, {"order": "spins opposed in all of the Cu–Cu pairs at 7.11 Å, all at 7.86 Å and all at 7.89 Å", "energy_meV_per_magnetic_atom": -0.1}, {"order": "parallel spins", "energy_meV_per_magnetic_atom": 0}]}, "structure": {"cell": {"a": 7.113, "b": 7.863, "c": 7.891, "alpha": 85.44, "beta": 68.88, "gamma": 76.95}, "sites": [["Cu", "1a", 0, 0, 0], ["C", "2i", 0.0535, 0.2553, 0.4967], ["C", "2i", 0.1138, 0.6817, 0.5581], ["C", "2i", 0.1254, 0.7581, 0.7055], ["C", "2i", 0.1891, 0.0515, 0.2527], ["C", "2i", 0.2079, 0.1189, 0.401], ["C", "2i", 0.3128, 0.6991, 0.758], ["O", "2i", 0.1456, 0.3515, 0.8815], ["O", "2i", 0.2573, 0.0727, 0.8184], ["O", "2i", 0.4522, 0.2545, 0.6869], ["N", "2i", 0.0249, 0.1106, 0.2023], ["N", "2i", 0.2683, 0.7384, 0.9502], ["N", "2i", 0.2759, 0.612, 0.0508], ["N", "2i", 0.2804, 0.5078, 0.1577], ["N", "2i", 0.2841, 0.2313, 0.7969], ["H", "2i", 0.0621, 0.3143, 0.6124], ["H", "2i", 0.2371, 0.5755, 0.4867], ["H", "2i", 0.3063, 0.9464, 0.1719], ["H", "2i", 0.3404, 0.0627, 0.4392], ["H", "2i", 0.374, 0.5602, 0.7296], ["H", "2i", 0.4298, 0.7709, 0.6769]], "relaxed_in": "r²SCAN+rVV10", "starting_structure": "a measured one from the Crystallography Open Database"}, "ground_state": {"method": "r²SCAN+rVV10", "program": "dft", "energy_above_hull_meV_per_atom": 492}, "notes_on_the_results": {"notes": ["By their coarse meshes of k-points, the list's energies can be several meV off.", "Its volume ends 5% smaller than in the measured structure from which it began. The calculation leaves out thermal and zero-point expansion.", "The magnetic order is undecided, since the lowest states are too close to rank with confidence. One of them has opposed spins and no net moment, and the values are for another. The spins lie 7.1 Å or more apart and hardly couple, so they would be paramagnetic at all but the lowest temperatures.", "No state is clearly lower than this one, of those found from nine collinear starts. The list's distances and energies, per Cu, are from rougher runs with fewer k-points, on the structure relaxed from parallel spins. With the full k-points, and relaxed only where that promised a gain, the best other state lies 0.1 meV per Cu lower. That is so slight that parallel spins are shown by convention. The list leaves out further states, from 0.0 up."]}}